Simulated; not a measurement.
{"step": "AlH2(hfac)* → AlH2* + hfac*", "abbreviations": {"hfac": "hexafluoroacetylacetonate, C5HO2F6"}, "face": "θ-CuAl₂(101)", "about": "Part of a network of reactions for the thermal atomic layer deposition of CuAl2 on itself. The slab was cut from the crystal at rev-vdW-DF2's lattice (a = 6.044, c = 4.870 Å), and is 6.3 Å thick, with its lowest 42% of atoms held and Al and Cu outermost. In rev-vdW-DF2 its surface energy is 20% above that of the lowest face that was tried, (001), at chemical potentials midway between those of the film's equilibria with its two neighbouring solids. In rev-vdW-DF2's tests of this slab with Cl, CO and an adatom, a finer k-mesh than the energies' moved an energy of adsorption by up to 0.03 eV (2.5%), a wider cell (where the site was the same) by 0.01 eV (1.1%), and more held layers by 0.11 eV (10.4%), where the percentages are of those energies' mean size. By rev-vdW-DF2's static energies this ending would take up more Al even at the film's Al-poor limit, so a lone fragment here binds to a face that would probably be partly covered. The film is taken to be this form of the crystal, though it may grow in another, or be amorphous.", "method": "Plane-wave PAW DFT in our DFT code. rev-vdW-DF2 made the structures and vibrations, from starts that learned potentials proposed, and r²SCAN+rVV10, optB88-vdW and RPBE are single points on those structures. optB88-vdW is close kin to rev-vdW-DF2, so their agreement shows little, and RPBE has no dispersion, so it binds large fragments too weakly. A star marks what is adsorbed. Each fragment is alone in its cell on a clean face, where a film that grows is crowded and rough. Energies are electronic, with no zero-point energy unless they say so. The slab is Al64Cu32, with its lowest 40 atoms held, in a cell of 1.88 nm² by 25 Å, with a dipole correction. Its k-mesh is 2×2 shifted for structures and 2×2 shifted for energies, which are extrapolated from a Gaussian smearing of 0.2 eV. Each energy had a search for lower electronic states. rev-vdW-DF2's also tested for a magnet, and the other methods have spin only where it found one. Wavenumbers are with the slab held still, so by the reduced mass the stretch of a bond to one of its atoms is too low, by up to about half where that atom is much the lighter. Reactants and products are each at their lowest found, and apart, from runs that aren't among those timed here. Free molecules and solids were relaxed in rev-vdW-DF2 too, in cells and meshes of their own, and each method has one cutoff for them and the slab. Atoms count as bonded within 1.22 times the sum of their covalent radii plus 0.1 Å, and hollows of different stacking aren't told apart.", "search": "The learned potential PET-MAD began 32 scans, and refined the lowest, which it also tried at 24 other places. Another learned potential climbed from 32 copies of the lowest tops. DFT tried 3 of the lowest paths, and a lower one may exist. Moves between sites and conformers are taken to be faster than the step. One calculator jumped between all these structures, which is the likely cause of any warning on its trajectory's energy.", "known_errors": ["Against 15 barriers of small molecules on Ru, Rh, Ir and NiAl, derived from measurements (three are those of functionals that match molecular beams, one of them RPBE), the mean absolute error was 0.41 eV (46% of the mean size) in rev-vdW-DF2, 0.50 (55%) in r²SCAN+rVV10, 0.35 (39%) in optB88-vdW and 0.16 (18%) in RPBE. On average rev-vdW-DF2 put the 7 from the gas 0.56 eV (77%) too low, the 5 splittings on the surface 0.29 eV (31%) too low and the 3 recombinations 0.28 eV (22%) too high. In rev-vdW-DF2, 29 differences between them of over 0.2 eV (0.87 on average) were 58% off, and 86% had the right sign. So rev-vdW-DF2 missed our pass mark (0.2 eV and 25%, with differences under 50% off and 85% right in sign). RPBE met it. Trends between faces are barely tested. No measured case had a halogen, a precursor or a large ligand, or was on Mo or a silicide.", "In all 26 whole reactions that were checked against tabulated enthalpies (of metal halides, carbonyls and RuO₄), all four methods put the way from the gaseous precursor to the film too far uphill, by a mean 1.6 to 1.9 eV a molecule (47% to 57% of the mean size). Their spread doesn't show this error, and how it's shared among the steps is unknown.", "A random 162 steps were searched again on PET-MAD alone, about three times as hard and from another seed. In rev-vdW-DF2 its top was over 0.1 eV lower (about 14% of a typical barrier) in 24, and that much higher in 11. Only 10 of the lower ones were converged saddles that lead to the products, and those were at most 0.5 eV lower.", "As a test of the program alone, VASP made r²SCAN+rVV10 single points on the same structures for 1099 steps of smaller fragments without spin. Its barriers differed from our DFT code's by a mean 0.004 eV (0.6% of their mean size), and by at most 0.03."], "outcome": "The top is a saddle that was converged on DFT's forces, with a negative curvature along its mode. DFT relaxations from its two sides gave the structures before and after it. Those could stop at 0.05 eV/Å, so either may be a shelf and no true minimum. It's the highest point of a path of several stages, not all of which DFT followed.", "top_above_the_reactants_eV": {"rev-vdW-DF2": 1.37, "r²SCAN+rVV10": 1.56, "optB88-vdW": 1.34, "RPBE": 1.11, "range": "0.45 eV, 33% of their mean size (0.22 eV without RPBE)"}, "top_above_the_free_molecule_eV": {"rev-vdW-DF2": -0.65, "r²SCAN+rVV10": -0.83, "optB88-vdW": -0.83, "RPBE": 0.81, "range": "1.64 eV, 210% of their mean size (0.18 eV without RPBE)", "signs": "differ, but only by RPBE's"}, "reaction_energy_eV": {"rev-vdW-DF2": 0.72, "r²SCAN+rVV10": 0.78, "optB88-vdW": 0.75, "RPBE": 0.95, "range": "0.23 eV, 29% of their mean size (0.06 eV without RPBE)", "signs": "agree"}, "rates": {"about": "By transition-state theory, at kT/h over the highest in free energy of the top and the two sides, with no tunnelling, diffusion or count of equivalent paths. Where two fragments meet, a constant is per site, and is to be multiplied by both coverages. The adsorbate's atoms vibrate harmonically on a rigid slab, with imaginary modes and those under 50 cm⁻¹ raised to that, which understates the entropy of what is loosely bound.", "°C": [200, 300, 400], "forward": {"rev-vdW-DF2_zero_point_change_to_the_top_eV": -0.05, "rev-vdW-DF2_prefactor_over_the_top_at_300_°C_per_s": "7.1e+12", "log10_rate_constant_per_s": {"rev-vdW-DF2": [-1.2, 1.3, 3.1], "r²SCAN+rVV10": [-3.2, -0.4, 1.7], "optB88-vdW": [-0.9, 1.6, 3.3], "RPBE": [1.6, 3.6, 5.0], "range": [4.8, 4.0, 3.3], "range_without_RPBE": [2.3, 2.0, 1.6]}}, "backward": {"rev-vdW-DF2_zero_point_change_to_the_top_eV": 0.02, "rev-vdW-DF2_prefactor_over_the_top_at_300_°C_per_s": "4.3e+12", "log10_rate_constant_per_s": {"rev-vdW-DF2": [5.5, 6.8, 7.7], "r²SCAN+rVV10": [4.2, 5.7, 6.7], "optB88-vdW": [6.2, 7.3, 8.1], "RPBE": [10.8, 11.1, 11.3], "range": [6.6, 5.4, 4.6], "range_without_RPBE": [2.0, 1.6, 1.4]}}, "from_the_gas": {"about": "Of an ideal gas that is trapped at every collision, and then either leaves or takes this step, on 15 sites a nm².", "collisions_per_site_and_s_at_10_Pa": [5300.0, 4800.0, 4400.0], "log10_chance_per_collision": {"rev-vdW-DF2": [-0.1, -0.5, -1.2], "r²SCAN+rVV10": [0.0, 0.0, -0.3], "optB88-vdW": [0.0, 0.0, -0.2], "RPBE": [-14.8, -13.3, -12.2], "range": [14.8, 13.3, 12.0], "range_without_RPBE": [0.1, 0.5, 1.0]}}}, "in_rev-vdW-DF2": {"apart": {"AlH2(hfac)*": "Al to 2 Al and 1 Cu; H to 1 Cu; O to 1 Al (×2); C to 1 Al", "AlH2*": "Al to 2 Al and 1 Cu; H to 1 Al", "hfac*": "O to 1 Al; C to 1 Cu; C to 1 Al; O to 2 Al; F to 1 Al"}, "along_the_path": {"before": {"eV_against_the_top_on_the_structures_mesh": -0.46, "parting_Al1–O4_Å": 1.88, "bonded": "Al to 2 Al and 1 Cu; H to 1 Al; O to 1 Al (×2); C to 1 Cu"}, "top": {"eV_against_the_top_on_the_structures_mesh": 0.0, "parting_Al1–O4_Å": 2.86, "bonded": "Al to 3 Al and 1 Cu; H to 1 Al; O to 1 Al (×2); C to 1 Cu"}, "after": {"eV_against_the_top_on_the_structures_mesh": -0.02, "parting_Al1–O4_Å": 3.18, "bonded": "Al to 3 Al and 1 Cu; H to 1 Al; O to 1 Al (×2); C to 1 Cu"}}, "at_the_top": {"bonds_to_the_slab_Å": {"Al1–Cu(s)": [2.37], "Al1–Al(s)": [2.78, 2.83, 2.87], "H3–Al(s)": [1.82], "O4–Al(s)": [1.8], "C8–Cu(s)": [2.07], "O9–Al(s)": [1.77]}, "own_bonds_Å": {"Al1–H2": 1.58, "Al1–H3": 1.72, "O4–C5": 1.35, "C5–C6": 1.36, "C6–C8": 1.47, "C8–O9": 1.41, "C8–C10": 1.52, "C10–F11": 1.35, "C10–F12": 1.37, "C10–F13": 1.36, "C5–C14": 1.51, "C14–F15": 1.37, "C14–F16": 1.36, "C14–F17": 1.35}, "bader_charge_e": -1.67, "bader_charges_e": {"Al1": 1.87, "O4": -1.34, "C5": 0.57, "C6": -0.03, "C8": 0.38, "O9": -1.28, "C10": 1.69, "F11": -0.62, "F12": -0.67, "F13": -0.65, "C14": 1.72, "F15": -0.64, "F16": -0.62, "F17": -0.63}, "work_function_eV": {"clean": 4.58, "with_it": 5.06}, "d_band_centre_of_the_bonded_atoms_when_clean_eV": -3.3, "largest_move_of_a_slab_atom_Å": 1.01, "wavenumbers_cm-1": "26 30 38 60 71 79 86 110 137 145 152 167 209 223 254 275 288 349 357 361 389 414 482 504 506 515 522 582 596 628 656 669 715 764 820 849 970 1016 1035 1058 1074 1106 1117 1150 1176 1251 1316 1358 1581 1891 3114", "structure_Å": "Al1 0.00 0.00 1.78; H2 0.28 -0.21 3.33; H3 -1.58 -0.48 1.33; O4 -1.16 2.61 1.88; C5 -1.42 3.70 2.63; C6 -0.74 4.87 2.57; H7 -1.09 5.70 3.18; C8 0.50 5.09 1.79; O9 1.20 3.94 1.39; C10 1.45 5.96 2.60; F11 1.82 5.38 3.76; F12 2.61 6.24 1.93; F13 0.89 7.16 2.93; C14 -2.58 3.50 3.57; F15 -3.72 3.13 2.91; F16 -2.31 2.51 4.46; F17 -2.87 4.62 4.28; Al(s) -1.47 -0.73 -0.46; Cu(s) 0.83 0.63 -0.34; Al(s) 1.19 -1.80 -0.04; Al(s) 0.20 2.65 0.69; Cu(s) 0.16 5.74 -0.14"}}, "notes": ["Whatever has over nine atoms other than H is in a wider cell than the rest. Each energy is taken against its own cell's clean slab.", "No barrier was sought between the gas and its adsorbed state."], "doubts": ["Some of these results are doubtful; see the notes after them."], "notes_on_the_results": {"doubts": ["hfac* moves an atom of the slab by 0.81 Å, so it doesn't simply lie on the face as that was cut.", "On a rigid slab the saddle has no imaginary mode, so its lowest one is left out of the rates.", "The top moves an atom of the slab by 1.01 Å, so it doesn't simply lie on the face as that was cut."]}, "run_times": ["a search for a fragment's poses with the learned potential PET-MAD (113 atoms): 904 s on 16 vCPUs (Intel Xeon).", "a search for a step's saddles with the learned potential PET-MAD (113 atoms): 1,655 s on 16 vCPUs (AMD EPYC).", "rev-vdW-DF2 search for a saddle and its ends in our DFT code, with the learned potential PET-MAD choosing the steps, 2 runs (113 atoms): 879 to 1,245 s each on 16 vCPUs (AMD EPYC, Intel Xeon).", "rev-vdW-DF2 relaxation of a slab in our DFT code (96 atoms): 142 s on 16 vCPUs (Intel Xeon).", "rev-vdW-DF2 single point on a slab in our DFT code, with a search for lower electronic states, 3 runs (96 to 113 atoms): 40 to 216 s each on 16 vCPUs (Intel Xeon).", "r²SCAN+rVV10 single point on a slab in our DFT code, with a search for lower electronic states, 2 runs (96 to 113 atoms): 136 to 147 s each on 16 vCPUs (AMD EPYC, Intel Xeon).", "optB88-vdW single point on a slab in our DFT code, with a search for lower electronic states, 2 runs (96 to 113 atoms): 31 to 82 s each on 16 vCPUs (AMD EPYC, Intel Xeon).", "RPBE single point on a slab in our DFT code, with a search for lower electronic states, 2 runs (96 to 113 atoms): 27 to 47 s each on 16 vCPUs (AMD EPYC, Intel Xeon).", "searches for saddles and their ends with a learned potential, and not DFT (113 atoms): 24 s on one shared H100.", "rev-vdW-DF2 force constants of an adsorbate by finite differences in our DFT code, 3 runs (113 atoms): 931 to 2,853 s each on 16 vCPUs (AMD EPYC, Intel Xeon)."]}